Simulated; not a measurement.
{"formula": "NiMn10N8", "space_group": "C2/m", "property": "relaxed structure and formation energy", "method": {"name": "r²SCAN", "program": "dft", "known_error": "On magnetic metals in our tests, it missed measured formation enthalpies by 0.08 eV per atom and volumes by 2% on average. Its competing phases and elements may have used any of our builds. Put on one zero, their energies agreed within 0.13 meV per atom in nine of ten, but about one magnetic run in fifty ended in another state."}, "notes": ["The hull is built from a list of measured and predicted phases of these elements, in the same method. Most of those were relaxed by a learned potential and then loosely by DFT, which in a few left the potential's cell as it was.", "In our tests the cohesive energies of 22 transition metals missed by 0.4 eV per atom on average, and a compound carries its elements' errors in proportion.", "The states at the Fermi level are averaged over about 0.1 eV.", "A label such as Mn1 counts that element's sites, in the structure's order.", "Our list of phases has no other structure of this formula, so none was compared.", "The relaxed crystal is itself among the listed phases, one from the Materials Project.", "r²SCAN can give a metal moments that are too large, or that the real one lacks, and can choose the wrong order.", "r²SCAN's large moments on Mn made several metals' volumes over 5% too large in our tests."], "values": {"formation_energy_eV_per_atom": -0.504, "energy_above_hull_meV_per_atom": 55, "cohesive_energy_eV_per_atom": 4.46, "band_gap_eV": 0.0, "states_at_fermi_level_per_eV_per_atom": 0.33, "unenhanced_sommerfeld_coefficient_mJ_per_K2_per_mol_of_atoms": 0.78, "density_g_per_cm3": 6.27, "volume_Å3_per_atom": 10.04, "magnetic_order": "antiferromagnetic", "kind_of_order_is_decided_in_this_method": true, "net_moment_μB_per_formula_unit": 0.0, "dimensions_of_bonding": 3, "is_polar": false, "nearest_neighbours_Å": {"Mn–N": 1.97, "Ni–N": 2.05}, "neighbours": {"Ni": "4 N (2 at 2.05 and 2 at 2.07 Å) and 12 Mn at 2.85 to 2.93 Å", "Mn1 and Mn2": "5 N at 2.00 to 2.09 Å, 11 Mn at 2.82 to 2.96 Å and 1 Ni at 2.85 to 2.92 Å", "Mn3": "3 N (1 at 1.97, 1 at 1.99 and 1 at 2.11 Å) and 12 Mn at 2.82 to 3.00 Å", "Mn4": "4 N (2 at 2.01 and 2 at 2.07 Å), 10 Mn at 2.86 to 2.93 Å and 2 Ni at 2.93 Å", "Mn5": "5 N (1 at 2.06, 3 at 2.07 and 1 at 2.16 Å), 10 Mn at 2.86 to 2.96 Å and 2 Ni at 2.89 Å", "N1 and N2": "5 Mn at 1.99 to 2.09 Å and 1 Ni at 2.05 to 2.07 Å", "N3 and N4": "6 Mn at 1.97 to 2.16 Å"}, "lowest_mixture_of_other_formulas": [{"formula": "MnN", "space_group": "Fm-3m", "share_of_atoms": 0.491, "formation_energy_eV_per_atom": -0.587, "structure_is_from": "the Materials Project"}, {"formula": "Mn3N2", "space_group": "I4/mmm", "share_of_atoms": 0.439, "formation_energy_eV_per_atom": -0.585, "structure_is_from": "the Materials Project"}, {"formula": "MnNi3", "space_group": "Pm-3m", "share_of_atoms": 0.07, "formation_energy_eV_per_atom": -0.203, "structure_is_from": "the Materials Project"}], "energy_above_that_mixture_meV_per_atom": 55}, "structure": {"cell": {"a": 14.703, "b": 4.136, "c": 6.535, "beta": 106.16}, "sites": [["Ni", "2a", 0, 0, 0], ["Mn", "4i", 0.0927, 0, 0.4582], ["Mn", "4i", 0.1803, 0, 0.9165], ["Mn", "4i", 0.2731, 0, 0.3564], ["Mn", "4i", 0.3613, 0, 0.8115], ["Mn", "4i", 0.4572, 0, 0.2683], ["N", "4i", 0.0464, 0, 0.7287], ["N", "4i", 0.1364, 0, 0.1943], ["N", "4i", 0.3195, 0, 0.0792], ["N", "4i", 0.4035, 0, 0.5449]], "relaxed_in": "r²SCAN", "before_relaxation": {"source": "a calculated one from the Alexandria database", "space_group": "C2/m", "cell": {"a": 14.517, "b": 4.05, "c": 6.543, "beta": 106.52}, "sites": [["Ni", "2a", 0, 0, 0], ["Mn", "4i", 0.0957, 0, 0.4589], ["Mn", "4i", 0.1752, 0, 0.9275], ["Mn", "4i", 0.283, 0, 0.3262], ["Mn", "4i", 0.3534, 0, 0.7922], ["Mn", "4i", 0.4587, 0, 0.2751], ["N", "4i", 0.0448, 0, 0.7346], ["N", "4i", 0.1459, 0, 0.2101], ["N", "4i", 0.3229, 0, 0.0724], ["N", "4i", 0.4027, 0, 0.5428]]}}, "notes_on_the_results": {"notes": ["DFT reaches this structure both by itself and after a learned potential has taken the relaxation's first steps. No distortion of lower symmetry was looked for, except any that an order of spins or orbitals brings, so the crystal may be unstable against one.", "Through its 4 N, Ni shares edges with 4 Mn, and corners with 12 Mn. Through its 3 to 5 N, each Mn shares edges with 0 to 1 Ni and 2 to 8 Mn, and corners with 0 to 2 Ni and 7 to 10 Mn (Mn–N–Mn 89 to 179°).", "The formation energy is relative to ferromagnetic fcc Ni, antiferromagnetic δ-Mn (lower in r²SCAN than its usual form) and N₂ molecules."]}, "run_times": {"relaxation_and_ground_state": ["The learned potential PET-OMat, first guess at the structure, which DFT may not use (19 atoms): 11 s on 4 vCPUs (AMD EPYC).", "r²SCAN single point, 2 runs (19 atoms, spin-polarised): 18 s (60 k-points) and 51 s (72 k-points) on 4 vCPUs.", "r²SCAN single point, 119 runs (spin-polarised): from 10 s (19 atoms, 240 k-points, light settings) to 64 s (38 atoms, 120 k-points, light settings) on 16 vCPUs, summing to 46 min.", "r²SCAN relaxation, 2 runs (19 atoms, spin-polarised): 89 s (80 k-points, 7 steps) and 4.2 min (225 k-points, 11 steps) on 16 vCPUs (AMD EPYC).", "r²SCAN relaxation, 7 runs (spin-polarised): from 31 s to 91 s (both of those: 38 atoms, 108 k-points, 7 steps) on 16 vCPUs, summing to 6.6 min.", "r²SCAN single point with band energies (38 atoms, 240 k-points, bands at 183 k-points, spin-polarised): 85 s on 16 vCPUs (AMD EPYC).", "Together these used 16 vCPU-hours."]}}